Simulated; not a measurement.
{"formula": "RbZnSbTe3", "space_group": "Cmcm", "property": "Mössbauer parameters", "of": {"nucleus": "121Sb"}, "method": {"name": "r²SCAN+rVV10", "program": "dft", "known_error": "In our tests its isomer shifts missed 16 measured ones by 0.5 mm/s on average, and its quadrupole couplings missed 83 measured ones of various elements, three of them Sb's, by 10% in the median."}, "notes": ["The parameters are for atoms at rest. Velocities are for the γ ray of 37.13 keV. The coupling is eQVzz, for the ground level's tabulated quadrupole moment Q of −543 mb (Stone, IAEA, INDC(NDS)-0833, 2021).", "The isomer shift is against InSb, from the density at the nucleus by a straight line that is fitted to the measured shifts of 16 sites. In our tests that line put InSb itself at +0.47 mm/s, and not at zero. How well it ranks similar crystals hasn't been tested.", "Spin–orbit coupling is left out, which can move the gradients at and beside Sb and Te. In our tests it moved some heavy elements' by next to nothing, and Bi's in Bi₂Se₃ by over half."], "caution": "The crystal's structure or ground state is in some doubt; see the notes after the results.", "structure": {"cell": {"a": 4.389, "b": 15.747, "c": 11.586}, "sites": [["Rb", "4c", 0, 0.2571, 0.25], ["Zn", "4c", 0, 0.5473, 0.25], ["Sb", "4a", 0, 0, 0], ["Te", "4c", 0, 0.9444, 0.25], ["Te", "8f", 0, 0.3688, 0.5524]], "relaxed_in": "r²SCAN+rVV10", "starting_structure": "a calculated one, made by putting other elements into a structure from the Materials Project or the Crystallography Open Database and relaxing it with the learned potential PET-OMat"}, "values": {"sites": {"Sb": {"isomer_shift_mm_per_s": -6.6, "quadrupole_coupling_mm_per_s": -1.39, "Vzz_1e21_V_per_m2": 3.18, "asymmetry": 0.07, "Vzz_axis": "at 25° to its shortest bond (to Te)"}}}, "ground_state": {"method": "r²SCAN+rVV10", "program": "dft", "energy_above_hull_meV_per_atom": 0, "magnetic_order": "none"}, "notes_on_the_results": {"notes": ["By Löwdin's projections, Sb's valence shell holds 1.93 s and 2.67 p electrons, of which the p orbital along the axis of Vzz holds 0.87 electrons, and the two across it 0.90 each on average. These counts move charge from anions to cations, so they compare only between sites with like neighbours, and to about 0.03 electron. In our tests an imbalance of under 0.2 electron followed the gradient poorly. In a few test crystals an s electron was worth about −19 mm/s of shift, and a p electron +1.", "The remaining notes are on the crystal's structure and ground state.", "The ground state's bands, in r²SCAN+rVV10, touch or overlap only slightly, and that functional can close a real gap."]}, "run_times": {"this_property": ["r²SCAN+rVV10 single point with electric field gradients, 2 runs (12 atoms): 18 s (480 k-points) and 24 s (288 k-points) on 16 vCPUs.", "r²SCAN+rVV10 single point (12 atoms, 288 k-points): 33 s on 16 vCPUs (Intel Xeon).", "Together these used 20 vCPU-minutes."]}}